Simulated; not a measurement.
{"formula": "Ba2AgCo3F12", "space_group": "C2/m", "property": "refractive index and optical absorption", "method": {"name": "r²SCAN+U by independent particles, moved to HSE06's gap, without excitons, local fields, phonons or spin–orbit coupling", "program": "dft", "known_error": "We have no test on magnets, and in our tests on 54 other crystals with direct gaps over 1.2 eV, it missed the refractive index measured below the gap by 3% on average."}, "notes": ["The onsets share the error of HSE06's gap. In our tests on 44 magnetic insulators of 3d metals, HSE06 missed the measured gap, mostly an edge of absorption, by 0.7 eV on average, and was usually too wide.", "Coordinates of k are in the reciprocal axes of the conventional cell.", "The remaining notes are on the crystal's structure and ground state.", "In our tests on five chlorides and bromides, the gap in r²SCAN with a U was up to 1.5 eV too narrow. We have tested no fluoride, whose gap may be several eV too narrow.", "r²SCAN+U can choose the wrong magnetic order, or give one to a crystal that really has none.", "With a U, an order of the d orbitals can distort a crystal far more than it really does."], "caution": "Some of these results are doubtful; see the notes after them.", "structure": {"cell": {"a": 12.172, "b": 7.33, "c": 6.726, "beta": 122.23}, "sites": [["Ag", "2a", 0, 0, 0], ["Ba", "4i", 0.3675, 0, 0.1563], ["Co", "2c", 0, 0, 0.5], ["Co", "4f", 0.25, 0.25, 0.5], ["F", "4i", 0.1578, 0, 0.7674], ["F", "4i", 0.3325, 0, 0.5492], ["F", "8j", 0.0534, 0.1959, 0.3715], ["F", "8j", 0.1883, 0.2183, 0.1546]], "relaxed_in": "r²SCAN+U (U = 2.3 eV on Co)", "starting_structure": "a calculated one from the Alexandria database"}, "values": {"refractive_index_at_long_wavelengths": 1.6, "electronic_permittivity": 2.57, "refractive_index_at_589_nm": 1.64, "refractive_index_at_589_nm_by_polarisation": {"at 10° from c": 1.61, "along b": 1.62, "at 42° from a": 1.69}, "birefringence_at_long_wavelengths": 0.054, "birefringence_at_589_nm": 0.081, "abbe_number": null, "onset_of_direct_absorption_at_1_per_μm_eV": 2.56, "onset_above_band_gap_eV": 0.44, "onset_of_direct_absorption_at_10_per_μm_eV": 5.99, "direct_absorption_at_589_nm_per_μm": 0, "efficiency_of_an_ideal_solar_cell_0.5_μm_thick_by_direct_absorption_percent": 6.9}, "ground_state": {"method": "r²SCAN+U", "program": "dft", "energy_above_hull_meV_per_atom": 51, "magnetic_order": "ferrimagnetic", "kind_of_order_is_decided_in_this_method": false}, "notes_on_the_results": {"notes": ["Every transition is moved up by 1.65 eV, which makes the least direct gap 2.56 eV, as in HSE06. The band gap in HSE06 is 2.12 eV, and without a phonon or the flip of a spin nothing is absorbed between the two.", "The transition across r²SCAN+U's least direct gap, at the zone-boundary point k = (1, 0, −0.5), is weak: its Kane energy 2|p|²/m is 0.03 eV, as a mean over polarisations. No transition at that point up to 3.0 eV higher has a mean Kane energy of 1 eV.", "Some polarisation reaches 1 per μm at 2.56 eV, and at 2.98 eV all of them do, a spread of 0.42 eV. The first polarisation lies nearly perpendicular to the bc plane and the last along b, 90° apart. In between, the strongest absorption falls back to 0.07 per μm, at 2.82 eV.", "Up to 10 eV, the mean ε₂, smoothed by 0.1 eV, has 5 peaks, of which the lowest in energy and the most prominent are 0.43 at 3.9 eV, 0.56 at 6.0 eV, 1.2 at 8.2 eV and 1.3 at 8.8 eV.", "The mean index rises by 0.1544 from 656 to 486 nm, for an Abbe number of 4.1, which doesn't count, since the crystal absorbs at or near those wavelengths.", "Sunlight (AM1.5G) offers 12.1 mA/cm² above the band gap of 2.12 eV, of which a film 500 nm thick on a mirror, with no reflection at its front, absorbs 4.2 by direct transitions. With only the radiative loss of a perfect absorber with that gap, a film's efficiency would be 6.9%. That is as uncertain as the absorption near the edge.", "The shift exceeds the gap that it corrects, so the strength of the absorption near the edge is uncertain. Where that absorption is strong, the index is uncertain too, even at long wavelengths. In a magnet one shift for all transitions is crude, and those within an ion's own shell, which colour many such crystals, are missing.", "The remaining notes are on the crystal's structure and ground state.", "The crystal's relaxation moved far from the starting structure.", "The crystal's relaxation began in space group R-3m with 18 atoms in the primitive cell, and didn't keep that symmetry.", "The magnetic order is undecided, since the lowest states are too close to rank with confidence."]}, "run_times": {"this_property": ["HSE06 single point with band energies (18 atoms, 3×3×3 k-mesh, bands at 6 k-points, spin-polarised): 67 s on 16 vCPUs (AMD EPYC).", "r²SCAN+U single point with independent-particle optics (18 atoms, 162 k-points, 168 bands, k·p interpolation between the k-points, spin-polarised): 81 s on 16 vCPUs (AMD EPYC).", "r²SCAN+U single point with independent-particle optics (18 atoms, 162 k-points, 1 k-point for the optics, 49 empty bands, spin-polarised): 80 s on 16 vCPUs (AMD EPYC).", "Together these used 61 vCPU-minutes."]}}